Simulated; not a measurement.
{"formula": "HoFe4Al8", "space_group": "I4/mmm", "property": "optical response and colour of a metal", "method": {"name": "r²SCAN", "program": "our DFT code", "known_error": "In our tests on 21 metals, its reflectance near 633 nm missed the measured one by 4 percentage points in the median, but by 19 to 28 in copper, TiN and AuAl₂, and in an earlier test by 38 in VN."}, "notes": ["The spectrum is that of independent particles, without local fields or spin–orbit coupling. The free electrons' damping isn't calculated, but taken as 0.1 eV. The transitions between bands are smeared by 0.1 eV, and their lifetimes, which would smooth peaks and dips, are left out.", "A reflectance is a flat surface's at normal incidence, and the colour is that of its mirror reflection in daylight. They and ε are means over polarisations. The film is free-standing and has that mean ε, and the sunlight is AM1.5G. The sphere is far smaller than the wavelength, and a value for a range is a mean over photon energy.", "These are the figures of the magnetic order that is given, and can change much with that order. The plasma energy and colour can be far off if the moments are false. The 4f electrons of Ho are held in the core, so every transition from or to them is missing.", "The lowest plasmon is taken as the first energy at which ε₁ rises through zero with an ε₂ under 2, or under 5 if that zero is sharp. The strongest peak of energy loss can lie far higher. Over 8 eV ε₁ often grazes zero, so the plasmon can be many eV wide, and another zero could have counted. Its energy hasn't been tested against measurement.", "The remaining notes are on the crystal's structure and ground state.", "Ho is calculated as trivalent, with its 4f electrons held in the core, so their moment and levels are left out. Its PAW file is pslibrary's, regenerated with an added f projector that was set by agreement with VASP.", "r²SCAN can give a metal moments that are too large, or that the real one lacks, and can choose the wrong order."], "values": {"unscreened_plasma_energy_of_free_electrons_eV": 3.96, "least_unscreened_plasma_energy_over_polarisations_eV": 3.03, "polarisation_of_plasmon_and_onset": "across c", "lowest_plasmon_eV": 17.46, "interband_onset_eV": null, "reflectance_percent": {"450 nm": 47, "550 nm": 46, "633 nm": 52, "650 nm": 52}, "permittivity_at_633_nm": {"ε1": 0.07, "ε2": 18}, "interband_ε2": {"0.5 eV": 56, "0.75 eV": 37, "1 eV": 32, "1.25 eV": 28, "1.5 eV": 22, "2 eV": 17, "3 eV": 15, "5 eV": 12}, "colour_CIELAB": {"L*": 75, "a*": 4, "b*": 1, "C*": 4}, "sunlight_absorbed_by_an_opaque_piece_percent": 44, "daylight_through_a_10_nm_film_percent": 29, "width_of_hyperbolic_range_eV": 0.0, "absorption_of_a_small_sphere_in_water_um2_per_um3": {"400 to 700 nm": 15, "700 to 1350 nm": 5.6}, "mean_interband_ε2_from_800_to_2500_nm": 33}, "structure": {"cell": {"a": 8.696, "c": 4.993}, "sites": [["Ho", "2a", 0, 0, 0], ["Fe", "8f", 0.25, 0.25, 0.25], ["Al", "8i", 0.3411, 0, 0], ["Al", "8j", 0.2781, 0.5, 0]], "relaxed_in": "r²SCAN", "starting_structure": "a calculated one from the Materials Project"}, "ground_state": {"method": "r²SCAN", "program": "our DFT code", "energy_above_hull_meV_per_atom": 0, "magnetic_order_without_4f_moments": "ferromagnetic"}, "notes_on_the_results": {"notes": ["The free electrons' plasma energy is 3.96 eV (4.4 across c and 3.0 along c). The plasmon is given for light polarised across c, where the crystal conducts best. That polarisation's ε₁ first rises through zero at 2.21 eV, but with an ε₂ of 15 that is too damped to count as a plasmon. The lowest zero that is sharp, or has little loss, is the plasmon at 17.46 eV.", "For light polarised across c, the ε₂ of the transitions between bands is already over 1 at 0.3 eV, the lowest energy that is looked at, so no onset is given. A clear window, in which it stays under 1 just above the plasmon, is looked for only where the plasmon lies under 5 eV.", "At 633 nm, by axis, ε is −1.8 + 17i across c and 3.8 + 19i along c. Depending on the polarisation, it reflects 53% across c and 50% along c, a contrast of 4 points by the unrounded values.", "The absorption of a small sphere of it in water has no strong, clear peak between 0.5 and 5 eV, but rises to 43 μm² per μm³ by 5 eV. The sphere's plasmon needs ε₁ near −3.5 and a small ε₂.", "From 0.61 eV to 2.20 eV, ε₁ is negative for one polarisation and positive for another. But to count as hyperbolic it has to be larger in size than ε₂ in both, and no such range is 0.05 eV wide. Within that stretch it comes nearest at 0.95 eV, where ε is −16 + 35i across c and 13 + 31i along c."]}, "run_times": {"this_property": ["Our DFT code, r²SCAN single point with independent-particle optics (13 atoms, 500 k-points, 84 empty bands, spin-polarised): 11 min on 16 vCPUs (AMD EPYC)."]}}